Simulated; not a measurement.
{"formula": "NaCa2RuO6", "space_group": "P2_1/c", "property": "band gap", "method": {"name": "HSE06, without phonons or spin–orbit coupling", "program": "dft", "known_error": "In our one test on a magnet of a 4d or 5d metal HSE06's gap was about 2 eV wider than the measured one, and in 44 magnetic insulators of 3d metals it missed by 0.7 eV on average."}, "notes": ["The least direct gap is taken within one spin.", "HSE06's band edges were sought on its k-mesh, at points where the ground state's bands lie at or near their edges, and where its own levels pointed to a narrower gap. So a place that symmetry doesn't fix is usually taken from those bands, and is only rough.", "An atomic sphere holds only a third to three quarters of a 4d or 5d ion's spin.", "Coordinates of k are in the reciprocal axes of the conventional cell.", "The remaining notes are on the crystal's structure and ground state.", "Without a U, r²SCAN can turn an insulating oxide or halide with moments into a metal.", "r²SCAN can give a metal moments that are too large, or that the real one lacks, and can choose the wrong order."], "caution": "Some of these results are doubtful; see the notes after them.", "values": {"band_gap_eV": 1.15, "gap_type": "indirect", "valence_top_at": "near k = (0.5, 0, −0.11)", "conduction_bottom_at": "Γ", "least_direct_gap_eV": 1.2, "least_direct_gap_at": "zone-boundary point k = (0.5, 0, 0)", "sizes_of_the_largest_moments_within_atomic_spheres_μB": {"Ru": 0.51, "O": 0.16}}, "structure": {"cell": {"a": 5.418, "b": 5.793, "c": 9.394, "beta": 123.8}, "sites": [["Na", "2a", 0, 0, 0], ["Ca", "4e", 0.2194, 0.0734, 0.7414], ["Ru", "2d", 0.5, 0, 0.5], ["O", "4e", 0.1635, 0.1712, 0.45], ["O", "4e", 0.2746, 0.7289, 0.4306], ["O", "4e", 0.3928, 0.0497, 0.274]], "relaxed_in": "r²SCAN", "starting_structure": "a calculated one from the Alexandria database"}, "ground_state": {"method": "r²SCAN", "program": "dft", "energy_above_hull_meV_per_atom": 57, "band_gap_eV": 0.0, "magnetic_order": "ferromagnetic"}, "notes_on_the_results": {"notes": ["Both edges belong to the majority spin.", "HSE06 can hold up moments and open a false gap in a compound of a 4d or 5d metal that is really a metal, as many ruthenates and molybdates are.", "The structure was relaxed as a metal's, since r²SCAN leaves it no gap.", "The remaining notes are on the crystal's structure and ground state.", "The ground state leaves out spin–orbit coupling, which is strong on Ru, and can change or remove the moments, and with them the order and any gap."]}, "run_times": {"this_property": ["HSE06 single point with band energies, 2 runs (20 atoms, 75 k-points, spin-polarised): 2.1 min (bands at 7 k-points) and 2.2 min (bands at 14 k-points) on 16 vCPUs."]}}